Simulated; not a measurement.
{"material": "TiN(001) on ZrO₂(001) (baddeleyite structure)", "family": "metal films on oxides and halides", "design": {"metal": "TiN(001)", "substrate": "ZrO2(001)"}, "interface": "TiN(001) on ZrO₂(001) (baddeleyite structure)", "metal_structure": "rock salt", "model": "A clean film on a clean face, at 0 K. It is strained to a common cell with at least six of its atoms to a layer, and never to a smaller one or a multiple of that, even where the two lattices match, so it usually meets the face at many different sites. The work of adhesion is the work to part them, or twice the metal's surface energy if that is less. The contact angle follows from it by the Young–Dupré equation.", "method": "r²SCAN+rVV10 with PAW at 450 eV, in the DFT code. The learned potential PET-MAD searched for the face's reconstruction and the film's placing, and DFT relaxed the lowest that it found, with the ceramic's lower half held and the film's outer layers rigid. There is no dipole correction. Each material's crystal and surface energy, and an insulator's band edges, were calculated once beforehand, and aren't among this design's timed runs.", "check_against_measurements": {"summary": "The work of adhesion was compared with published wetting, mostly read at second hand (Harding 1970, Ogino 1973, Li 1992, Gladkikh 2015, and others). Nearly all is of liquid drops, whose works were divided by 0.78, the median ratio of the liquids' measured tensions to the calculated surface energies. On 46 pairs, changes were 0.73 J/m² off, against 0.84 for predicting none, but changes of substrate alone were no better than predicting none, and Fe, Co and Ni on silica came out about 1 J/m² too low. So the least change is supported only for a change of metal. A single contact angle, fitted to all pairs, does better, at 0.60. Pairs that reacted in the laboratory were left out, though some are allowed here, such as Ti on MgO. The angle was not scored, and the height and the barrier are unchecked. Three pairs that were found later, on Y₂O₃ and BaTiO₃, were missed by 0.4 to 0.6 J/m², and leave those figures nearly as they are. Only 16 of the listed crystals were compared, so the rest are unchecked, as are films of Sb, Bi and compounds.", "properties": {"work of adhesion": {"bar": "missed, with an error in a change of 0.73 J/m² where at most 0.45 was allowed, and 73% of signs right where 80% were needed", "least_change_taken_as_resolved": "0.8 J/m²"}}, "failed": {"a work of adhesion's change between two substrates": "an error in a change of 0.68 J/m², against a bar of 0.45 and 0.60 for predicting no change"}}, "known_limit": "The work to part is the strained film's, while the metal's surface energy is the unstrained one. The contact angle, the cap on the work of adhesion and any interface energy therefore mix the two, and may be biased where the strain changes the film's area by over 5%, as it does in this cell. The size of that bias wasn't calculated.", "warnings": ["A barrier below about 1 eV may be no barrier at all, since r²SCAN's Fermi level stops near its own conduction edge, which lies up to 0.8 eV below HSE06's.", "The film is perfectly ordered, and none of its elements is let gather at a face. Its contact angle is only formal."], "work_of_adhesion_J_per_m2": 1.06, "work_to_part_J_per_m2": 1.06, "work_to_part_before_sides_relax_J_per_m2": 1.79, "work_to_part_by_PET_MAD_J_per_m2": 0.65, "given_back_as_sides_relax_J_per_m2": {"film": 0.35, "ceramic": 0.38}, "contact_angle_degrees": 114, "metal_surface_energy_J_per_m2": 1.78, "ceramic_surface_energy_mean_of_both_faces_J_per_m2": 1.85, "first_layer_above_highest_ceramic_atom_angstrom": 2.04, "first_layer_to_nearest_ceramic_atom": {"N–O": {"least_angstrom": 2.53, "mean_angstrom": 2.76, "film_atoms": 13, "film_atoms_near_the_least": 12, "near_means_within_angstrom": 0.35}, "N–Zr": {"least_angstrom": 2.52, "mean_angstrom": 3.36, "film_atoms": 13, "film_atoms_near_the_least": 1, "near_means_within_angstrom": 0.35}, "Ti–O": {"least_angstrom": 2.05, "mean_angstrom": 2.66, "film_atoms": 13, "film_atoms_near_the_least": 6, "near_means_within_angstrom": 0.35}, "Ti–Zr": {"least_angstrom": 3.09, "mean_angstrom": 3.38, "film_atoms": 13, "film_atoms_near_the_least": 8, "near_means_within_angstrom": 0.35}}, "in_the_top_angstrom_of_a_cell_of_the_bare_face": "2 O and 1 Zr", "area_angstrom2": 107.4, "film_principal_strains": [-0.0285, -0.0474], "angle_as_laid_between_film_shortest_in_plane_bond_and_face_shortest_repeat_degrees": 11.5, "k_mesh": [3, 3, 1], "electron_barrier_with_HSE06_edges_eV": 0.77, "ceramic_HSE06_gap_on_its_mesh_eV": 5.23, "barrier_range_over_the_middle_atoms_eV": 0.52, "barrier_definition": "The bulk's HSE06 conduction edge, lined up on the electrostatic potential at the slab's middle atoms, less the slab's r²SCAN+rVV10 Fermi level. The range is the span of those atoms' line-ups. That span is between single sites of a thin, relaxed slab, and isn't the mean's error. In 173 test designs the innermost atoms alone moved the mean by at most about 0.25 eV.", "bulk_HSE06_and_r2SCAN_edges_seconds_on_16_CPUs": 103, "crystals": ["ZrO₂ is indexed in P21/c, with a = 5.131 Å, b = 5.232 Å, c = 5.290 Å, β = 99.2°, as DFT relaxed it."], "structure_relaxed_by_PET_MAD": {"cell_angstrom": [[10.261, 0.0, 0.0], [0.0, 10.465, 0.0], [0.0, 0.0, 29.625]], "elements": ["O", "O", "O", "O", "O", "O", "O", "O", "Zr", "Zr", "Zr", "Zr", "Zr", "Zr", "Zr", "Zr", "O", "O", "O", "O", "O", "O", "O", "O", "O", "O", "O", "O", "O", "O", "O", "O", "Zr", "Zr", "Zr", "Zr", "Zr", "Zr", "Zr", "Zr", "O", "O", "O", "O", "O", "O", "O", "O", "O", "O", "O", "O", "O", "O", "O", "O", "Zr", "Zr", "Zr", "Zr", "Zr", "Zr", "Zr", "Zr", "O", "O", "O", "O", "O", "O", "O", "O", "O", "O", "O", "O", "O", "O", "O", "O", "Zr", "Zr", "Zr", "Zr", "Zr", "Zr", "Zr", "Zr", "O", "O", "O", "O", "O", "O", "O", "O", "Ti", "Ti", "Ti", "Ti", "Ti", "Ti", "Ti", "Ti", "Ti", "Ti", "Ti", "Ti", "Ti", "N", "N", "N", "N", "N", "N", "N", "N", "N", "N", "N", "N", "N", "Ti", "Ti", "Ti", "Ti", "Ti", "Ti", "Ti", "Ti", "Ti", "Ti", "Ti", "Ti", "Ti", "N", "N", "N", "N", "N", "N", "N", "N", "N", "N", "N", "N", "N", "Ti", "Ti", "Ti", "Ti", "Ti", "Ti", "Ti", "Ti", "Ti", "Ti", "Ti", "Ti", "Ti", "N", "N", "N", "N", "N", "N", "N", "N", "N", "N", "N", "N", "N", "Ti", "Ti", "Ti", "Ti", "Ti", "Ti", "Ti", "Ti", "Ti", "Ti", "Ti", "Ti", "Ti", "N", "N", "N", "N", "N", "N", "N", "N", "N", "N", "N", "N", "N"], "positions_angstrom": [[1.502, 1.522, 5.5], [1.502, 6.755, 5.5], [6.633, 1.522, 5.5], [6.633, 6.755, 5.5], [3.831, 4.196, 5.853], [3.831, 9.428, 5.853], [8.961, 4.196, 5.853], [8.961, 9.428, 5.853], [0.28, 0.241, 6.418], [0.28, 5.473, 6.418], [5.411, 0.241, 6.418], [5.411, 5.473, 6.418], [2.656, 2.786, 6.655], [2.656, 8.018, 6.655], [7.787, 2.786, 6.655], [7.787, 8.018, 6.655], [4.166, 1.551, 7.164], [4.166, 6.784, 7.164], [9.296, 1.551, 7.164], [9.296, 6.784, 7.164], [1.073, 3.913, 7.59], [1.073, 9.145, 7.59], [6.204, 3.913, 7.59], [6.204, 9.145, 7.59], [1.43, 1.223, 8.071], [1.43, 6.456, 8.071], [6.561, 1.223, 8.071], [6.561, 6.456, 8.071], [3.413, 3.55, 8.598], [3.413, 8.782, 8.598], [8.543, 3.55, 8.598], [8.543, 8.782, 8.598], [5.085, 2.394, 9.004], [5.085, 7.626, 9.004], [10.216, 2.394, 9.004], [10.216, 7.626, 9.004], [2.214, 4.996, 9.369], [2.214, 10.229, 9.369], [7.345, 4.996, 9.369], [7.345, 10.229, 9.369], [3.872, 0.945, 9.763], [3.872, 6.177, 9.763], [9.002, 0.945, 9.763], [9.002, 6.177, 9.763], [0.624, 3.881, 10.402], [0.624, 9.114, 10.402], [5.754, 3.881, 10.402], [5.754, 9.114, 10.402], [1.071, 1.329, 10.79], [1.087, 6.559, 10.777], [6.223, 1.33, 10.729], [6.234, 6.562, 10.734], [2.989, 4.28, 11.325], [2.989, 9.521, 11.288], [8.132, 4.269, 11.262], [8.135, 9.496, 11.229], [4.645, 0.227, 11.645], [4.653, 5.461, 11.645], [9.76, 0.199, 11.65], [9.763, 5.458, 11.648], [1.756, 2.851, 12.06], [1.78, 8.089, 12.036], [6.884, 2.846, 12.012], [6.898, 8.087, 12.005], [3.401, 1.628, 12.503], [3.499, 6.96, 12.421], [8.564, 1.637, 12.518], [8.628, 6.968, 12.462], [0.296, 4.03, 13.01], [0.333, 9.255, 12.996], [5.379, 3.977, 13.005], [5.395, 9.206, 12.991], [0.693, 1.372, 13.634], [0.692, 6.588, 13.601], [5.795, 1.308, 13.399], [5.838, 6.516, 13.434], [2.584, 3.546, 14.048], [2.657, 8.844, 13.98], [7.817, 3.728, 13.825], [7.879, 9.07, 13.792], [4.22, 2.392, 14.344], [4.246, 7.644, 14.299], [9.264, 2.405, 14.389], [9.334, 7.772, 14.315], [1.398, 5.001, 14.689], [1.556, 10.318, 14.708], [6.596, 4.996, 14.621], [6.583, 10.277, 14.612], [3.401, 0.806, 15.313], [3.222, 6.114, 15.057], [7.982, 1.173, 15.385], [8.112, 6.416, 15.134], [5.484, 3.435, 15.544], [5.601, 8.835, 15.559], [-0.18, 3.842, 15.549], [-0.003, 9.404, 15.54], [18.832, 7.613, 17.852], [12.521, 8.429, 17.892], [10.148, 9.998, 17.611], [16.423, 9.206, 17.654], [14.084, 10.904, 17.593], [11.76, 12.507, 17.836], [9.442, 14.127, 17.641], [18.079, 11.678, 17.559], [15.72, 13.354, 17.602], [13.352, 14.928, 17.889], [10.964, 6.052, 17.929], [17.299, 15.722, 17.909], [14.885, 6.838, 17.896], [16.862, 7.219, 17.702], [10.552, 8.0, 17.726], [18.424, 9.619, 17.578], [14.453, 8.848, 17.72], [12.118, 10.452, 17.518], [9.804, 12.074, 17.574], [17.711, 13.73, 17.6], [16.078, 11.277, 17.453], [13.726, 12.932, 17.632], [11.413, 14.526, 17.712], [9.008, 5.644, 17.722], [15.316, 15.349, 17.719], [12.921, 6.456, 17.749], [8.988, 5.619, 19.906], [12.932, 6.451, 19.923], [10.544, 8.074, 19.896], [16.874, 7.272, 19.891], [14.512, 8.896, 19.87], [12.133, 10.481, 19.808], [9.759, 12.066, 19.793], [18.442, 9.684, 19.792], [16.09, 11.279, 19.713], [13.747, 12.87, 19.836], [11.351, 14.476, 19.885], [17.681, 13.661, 19.809], [15.316, 15.28, 19.894], [18.844, 7.654, 19.87], [12.53, 8.468, 19.886], [10.16, 10.068, 19.794], [16.479, 9.274, 19.81], [14.116, 10.88, 19.775], [11.75, 12.476, 19.853], [9.386, 14.08, 19.814], [18.059, 11.672, 19.768], [15.708, 13.281, 19.796], [13.334, 14.893, 19.887], [10.961, 6.04, 19.906], [17.28, 15.695, 19.894], [14.906, 6.852, 19.89], [18.853, 7.654, 22.013], [12.538, 8.459, 22.013], [10.17, 10.069, 22.013], [16.485, 9.264, 22.013], [14.117, 10.874, 22.013], [11.749, 12.484, 22.013], [9.381, 14.094, 22.013], [18.063, 11.679, 22.013], [15.695, 13.289, 22.013], [13.327, 14.899, 22.013], [10.959, 6.044, 22.013], [17.274, 15.704, 22.013], [14.906, 6.849, 22.013], [16.879, 7.252, 22.013], [10.565, 8.057, 22.013], [18.458, 9.667, 22.013], [14.511, 8.862, 22.013], [12.143, 10.472, 22.013], [9.775, 12.082, 22.013], [17.669, 13.692, 22.013], [16.09, 11.277, 22.013], [13.722, 12.887, 22.013], [11.354, 14.497, 22.013], [8.986, 5.642, 22.013], [15.301, 15.302, 22.013], [12.933, 6.447, 22.013], [8.986, 5.642, 24.125], [12.933, 6.447, 24.125], [10.565, 8.057, 24.125], [16.879, 7.252, 24.125], [14.511, 8.862, 24.125], [12.143, 10.472, 24.125], [9.775, 12.082, 24.125], [18.458, 9.667, 24.125], [16.09, 11.277, 24.125], [13.722, 12.887, 24.125], [11.354, 14.497, 24.125], [17.669, 13.692, 24.125], [15.301, 15.302, 24.125], [18.853, 7.654, 24.125], [12.538, 8.459, 24.125], [10.17, 10.069, 24.125], [16.485, 9.264, 24.125], [14.117, 10.874, 24.125], [11.749, 12.484, 24.125], [9.381, 14.094, 24.125], [18.063, 11.679, 24.125], [15.695, 13.289, 24.125], [13.327, 14.899, 24.125], [10.959, 6.044, 24.125], [17.274, 15.704, 24.125], [14.906, 6.849, 24.125]]}, "structure_relaxed_by_DFT": {"cell_angstrom": [[10.261, 0.0, 0.0], [0.0, 10.465, 0.0], [0.0, 0.0, 29.625]], "elements": ["O", "O", "O", "O", "O", "O", "O", "O", "Zr", "Zr", "Zr", "Zr", "Zr", "Zr", "Zr", "Zr", "O", "O", "O", "O", "O", "O", "O", "O", "O", "O", "O", "O", "O", "O", "O", "O", "Zr", "Zr", "Zr", "Zr", "Zr", "Zr", "Zr", "Zr", "O", "O", "O", "O", "O", "O", "O", "O", "O", "O", "O", "O", "O", "O", "O", "O", "Zr", "Zr", "Zr", "Zr", "Zr", "Zr", "Zr", "Zr", "O", "O", "O", "O", "O", "O", "O", "O", "O", "O", "O", "O", "O", "O", "O", "O", "Zr", "Zr", "Zr", "Zr", "Zr", "Zr", "Zr", "Zr", "O", "O", "O", "O", "O", "O", "O", "O", "Ti", "Ti", "Ti", "Ti", "Ti", "Ti", "Ti", "Ti", "Ti", "Ti", "Ti", "Ti", "Ti", "N", "N", "N", "N", "N", "N", "N", "N", "N", "N", "N", "N", "N", "Ti", "Ti", "Ti", "Ti", "Ti", "Ti", "Ti", "Ti", "Ti", "Ti", "Ti", "Ti", "Ti", "N", "N", "N", "N", "N", "N", "N", "N", "N", "N", "N", "N", "N", "Ti", "Ti", "Ti", "Ti", "Ti", "Ti", "Ti", "Ti", "Ti", "Ti", "Ti", "Ti", "Ti", "N", "N", "N", "N", "N", "N", "N", "N", "N", "N", "N", "N", "N", "Ti", "Ti", "Ti", "Ti", "Ti", "Ti", "Ti", "Ti", "Ti", "Ti", "Ti", "Ti", "Ti", "N", "N", "N", "N", "N", "N", "N", "N", "N", "N", "N", "N", "N"], "positions_angstrom": [[1.502, 1.522, 5.5], [1.502, 6.755, 5.5], [6.633, 1.522, 5.5], [6.633, 6.755, 5.5], [3.831, 4.196, 5.853], [3.831, 9.428, 5.853], [8.961, 4.196, 5.853], [8.961, 9.428, 5.853], [0.28, 0.241, 6.418], [0.28, 5.473, 6.418], [5.411, 0.241, 6.418], [5.411, 5.473, 6.418], [2.656, 2.786, 6.655], [2.656, 8.018, 6.655], [7.787, 2.786, 6.655], [7.787, 8.018, 6.655], [4.166, 1.551, 7.164], [4.166, 6.784, 7.164], [9.296, 1.551, 7.164], [9.296, 6.784, 7.164], [1.073, 3.913, 7.59], [1.073, 9.145, 7.59], [6.204, 3.913, 7.59], [6.204, 9.145, 7.59], [1.43, 1.223, 8.071], [1.43, 6.456, 8.071], [6.561, 1.223, 8.071], [6.561, 6.456, 8.071], [3.413, 3.55, 8.598], [3.413, 8.782, 8.598], [8.543, 3.55, 8.598], [8.543, 8.782, 8.598], [5.085, 2.394, 9.004], [5.085, 7.626, 9.004], [10.216, 2.394, 9.004], [10.216, 7.626, 9.004], [2.214, 4.996, 9.369], [2.214, 10.229, 9.369], [7.345, 4.996, 9.369], [7.345, 10.229, 9.369], [3.872, 0.945, 9.763], [3.872, 6.177, 9.763], [9.002, 0.945, 9.763], [9.002, 6.177, 9.763], [0.624, 3.881, 10.402], [0.624, 9.114, 10.402], [5.754, 3.881, 10.402], [5.754, 9.114, 10.402], [1.064, 1.339, 10.749], [1.082, 6.57, 10.707], [6.216, 1.343, 10.678], [6.226, 6.573, 10.686], [2.968, 4.306, 11.319], [2.98, 9.546, 11.272], [8.126, 4.283, 11.236], [8.138, 9.498, 11.205], [4.654, 0.24, 11.656], [4.657, 5.474, 11.667], [9.773, 0.2, 11.68], [9.774, 5.465, 11.673], [1.75, 2.85, 12.09], [1.777, 8.084, 12.032], [6.884, 2.856, 12.031], [6.909, 8.09, 12.032], [3.411, 1.656, 12.443], [3.503, 6.992, 12.363], [8.558, 1.636, 12.46], [8.605, 6.952, 12.433], [0.257, 4.011, 12.982], [0.319, 9.236, 12.956], [5.35, 3.982, 12.974], [5.372, 9.225, 12.973], [0.693, 1.326, 13.564], [0.692, 6.584, 13.436], [5.812, 1.314, 13.326], [5.84, 6.547, 13.361], [2.53, 3.473, 14.098], [2.609, 8.794, 14.005], [7.814, 3.71, 13.811], [7.854, 9.07, 13.785], [4.226, 2.417, 14.316], [4.262, 7.653, 14.288], [9.276, 2.398, 14.352], [9.38, 7.788, 14.318], [1.414, 5.096, 14.652], [1.59, 10.322, 14.76], [6.628, 5.053, 14.612], [6.547, 10.285, 14.611], [3.521, 0.732, 15.215], [3.295, 6.05, 14.961], [7.965, 1.16, 15.313], [8.091, 6.494, 15.114], [5.499, 3.41, 15.48], [5.605, 8.77, 15.508], [-0.177, 3.779, 15.504], [-0.071, 9.454, 15.466], [18.801, 7.573, 17.648], [12.505, 8.404, 17.676], [10.119, 9.968, 17.454], [16.405, 9.176, 17.516], [14.071, 10.897, 17.413], [11.724, 12.493, 17.652], [9.405, 14.123, 17.462], [18.062, 11.664, 17.399], [15.689, 13.332, 17.461], [13.324, 14.916, 17.71], [10.948, 6.038, 17.606], [17.265, 15.709, 17.676], [14.868, 6.806, 17.705], [16.838, 7.211, 17.62], [10.528, 7.998, 17.63], [18.402, 9.6, 17.466], [14.435, 8.838, 17.628], [12.094, 10.43, 17.262], [9.774, 12.062, 17.475], [17.686, 13.686, 17.526], [16.058, 11.255, 17.298], [13.699, 12.915, 17.488], [11.373, 14.487, 17.664], [8.981, 5.608, 17.621], [15.274, 15.312, 17.645], [12.91, 6.44, 17.64], [8.974, 5.603, 19.748], [12.896, 6.434, 19.755], [10.522, 8.044, 19.734], [16.857, 7.247, 19.737], [14.485, 8.882, 19.722], [12.111, 10.461, 19.574], [9.737, 12.047, 19.649], [18.42, 9.664, 19.626], [16.066, 11.259, 19.518], [13.722, 12.844, 19.675], [11.324, 14.47, 19.737], [17.658, 13.642, 19.67], [15.297, 15.259, 19.751], [18.822, 7.636, 19.714], [12.506, 8.453, 19.712], [10.138, 10.049, 19.668], [16.454, 9.257, 19.688], [14.092, 10.862, 19.65], [11.725, 12.458, 19.693], [9.362, 14.058, 19.688], [18.033, 11.649, 19.646], [15.686, 13.258, 19.674], [13.309, 14.873, 19.732], [10.936, 6.026, 19.728], [17.256, 15.676, 19.722], [14.88, 6.834, 19.73], [18.829, 7.634, 21.879], [12.515, 8.439, 21.879], [10.147, 10.049, 21.879], [16.461, 9.244, 21.879], [14.093, 10.854, 21.879], [11.725, 12.464, 21.879], [9.357, 14.074, 21.879], [18.04, 11.659, 21.879], [15.672, 13.269, 21.879], [13.304, 14.878, 21.879], [10.936, 6.024, 21.879], [17.251, 15.684, 21.879], [14.883, 6.829, 21.879], [16.856, 7.231, 21.879], [10.541, 8.036, 21.879], [18.435, 9.646, 21.879], [14.488, 8.841, 21.879], [12.12, 10.451, 21.879], [9.752, 12.061, 21.879], [17.645, 13.671, 21.879], [16.067, 11.256, 21.879], [13.699, 12.866, 21.879], [11.331, 14.476, 21.879], [8.963, 5.621, 21.879], [15.277, 15.281, 21.879], [12.909, 6.426, 21.879], [8.963, 5.621, 23.992], [12.909, 6.426, 23.992], [10.541, 8.036, 23.992], [16.856, 7.231, 23.992], [14.488, 8.841, 23.992], [12.12, 10.451, 23.992], [9.752, 12.061, 23.992], [18.435, 9.646, 23.992], [16.067, 11.256, 23.992], [13.699, 12.866, 23.992], [11.331, 14.476, 23.992], [17.645, 13.671, 23.992], [15.277, 15.281, 23.992], [18.829, 7.634, 23.992], [12.515, 8.439, 23.992], [10.147, 10.049, 23.992], [16.461, 9.244, 23.992], [14.093, 10.854, 23.992], [11.725, 12.464, 23.992], [9.357, 14.074, 23.992], [18.04, 11.659, 23.992], [15.672, 13.269, 23.992], [13.304, 14.878, 23.992], [10.936, 6.024, 23.992], [17.251, 15.684, 23.992], [14.883, 6.829, 23.992]]}, "run_times": ["search of a film's placings with PET-MAD (200 atoms): 171 s on 16 vCPUs (AMD EPYC).", "r²SCAN+rVV10 relaxation of a slab, 5 runs (96 to 200 atoms): 68 to 1,141 s each on 16 vCPUs (AMD EPYC, Intel Xeon).", "r²SCAN+rVV10 levels of a slab (200 atoms): 136 s on 16 vCPUs (AMD EPYC)."]}